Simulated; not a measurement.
{"material": "RuO₂ on Ge(001)", "family": "metallic compounds on silicon and germanium", "design": {"semiconductor": "Ge", "face": "(001)", "contact": "RuO2"}, "name": "RuO₂ on Ge(001)", "semiconductor": "Ge", "semiconductor_face": "(001)", "contact": "RuO2", "contact_structure": "rutile type", "contact_space_group": "P4_2/mnm", "spin": "none, so any magnetic order is left out", "terminating_element": null, "segregated_element": null, "method": "Periodic cells of alternating semiconductor and contact, each with two interfaces and its own orientation of the contact, which takes the strain. The learned potential PET-MAD chose each cell's endings and arrangement. Our DFT code then relaxed all but the semiconductor's middle in r²SCAN (PAW, 480 eV). A barrier joins r²SCAN's Fermi level to the bulk's HSE06 band edges through the electrostatic potential in that middle, with spin–orbit coupling in the valence edge. It and the interface energy are means of the cell's two interfaces. The interface energy is against the bulk semiconductor and the strained contact, whose strain energy is the learned potential's, at the chemical potentials given, which are in the middle of any range that is left free, and against the pure element for any added atoms. That with no reservoir has each cell at the potentials that favour it least, of those that the two crystals allow. A relaxation has settled once its forces are under 0.12 eV/Å and the next step promises under 0.03 eV, or once they are under 0.35 eV/Å and two steps have gained under 0.03 eV.", "check_against_measurements": {"summary": "This method failed its comparison with measurements on such contacts. Against published barriers of 12 compound contacts on Si and Ge, half of them sputtered nitrides and most with one reading, it was 0.30 eV off (root mean square). The difference between two contacts was 0.36 eV off, which is worse than the 0.26 eV of predicting none, and had the right sign in only 7 of 18 pairs that differ by 0.2 eV or more. Three of the nitrides, including the worst miss, had an amorphous layer at the interface, which the calculation lacks, but it fails without them too. SiGe and interface energies are unchecked. So these values are this method's, and aren't known to be a real contact's.", "properties": {}}, "known_limit": "In the comparison with measurements, six of the seven contacts on Ge whose electron barriers were calculated under 0.35 eV measure 0.49 to 0.60 eV. So a low calculated electron barrier on Ge, or a high one for holes, is probably not a real contact's.", "notes": ["every interface is clean and at 0 K; the search lets the outer 3 to 4 Å of each crystal mix, which for a reactive metal can take up most or all of the contact, as that may be only 11 Å thick", "the search is short and can miss the lowest arrangement, and the barriers have no image lowering or band bending", "the k-mesh is shifted to leave out the zone's centre, so states at a band's very edge aren't sampled; a negative barrier means that the Fermi level lies in the band, and its size is rough", "VASP supplied the band edges' small steps from the k-mesh to the true extrema, and the spin–orbit shift"], "caution": "Some of these results are doubtful; see the notes after them.", "electron_barrier_eV": 0.24, "hole_barrier_eV": 0.41, "hse06_band_gap_eV": 0.65, "interface_energy_J_per_m2": -1.1, "interface_energy_with_no_reservoir_J_per_m2": 0.14, "values_are": "means over the cells", "cells_without_a_result": 0, "barrier_standard_error_eV": 0.16, "barrier_standard_error_is": "from these cells' scatter", "chemical_potentials_against_the_elements_eV": {"Ge": 0.0, "Ru": -1.77, "O": -0.89}, "cells": [{"contact_face": "(100)", "contact_strains_percent": [0.2, -3.7], "area_angstrom2": 80.5, "formula": "Ge83O88Ru36", "electron_barrier_eV": 0.11, "hole_barrier_eV": 0.54, "interface_energy_J_per_m2": -1.34, "rough_electron_barriers_at_the_semiconductors_upper_and_lower_faces_from_the_field_in_its_middle_eV": [0.29, -0.06], "k_mesh": [4, 4, 1], "largest_force_eV_per_angstrom": 0.151, "relaxation_settled": true, "thickest_mixed_layer_angstrom": 2.9, "contact_atoms": 124, "contact_atoms_over_3.6_angstrom_from_the_semiconductors": 77, "structure_from_the_learned_potential": {"lattice_angstrom": [[4.013, 8.027, 0.0], [-8.027, 4.013, 0.0], [0.539, -3.374, 39.386]], "species": ["O", "O", "O", "O", "O", "O", "O", "O", "O", "O", "O", "O", "Ru", "Ru", "Ru", "Ru", "Ru", "Ru", "O", "O", "O", "O", "O", "O", "O", "O", "O", "Ge", "O", "O", "Ge", "O", "Ge", "Ge", "Ge", "Ge", "Ge", "O", "Ge", "O", "Ge", "Ge", "Ge", "Ge", "Ge", "Ge", "Ge", "Ge", "Ge", "Ge", "Ge", "Ge", "Ge", "Ge", "Ge", "Ge", "Ge", "Ge", "Ge", "Ge", "Ge", "Ge", "Ge", "Ge", "Ge", "Ge", "Ge", "Ge", "Ge", "Ge", "Ge", "Ge", "Ge", "Ge", "Ge", "Ge", "Ge", "Ge", "Ge", "Ge", "Ge", "Ge", "Ge", "Ge", "Ge", "Ge", "Ge", "Ge", "Ge", "Ge", "Ge", "Ge", "Ge", "Ge", "Ge", "Ge", "Ge", "Ge", "Ge", "Ge", "Ge", "Ge", "Ge", "Ge", "Ge", "Ge", "Ge", "O", "Ge", "Ge", "Ge", "O", "O", "O", "Ge", "Ge", "Ge", "Ge", "Ge", "O", "O", "O", "O", "O", "O", "O", "O", "O", "O", "Ru", "Ru", "Ru", "Ru", "Ru", "Ru", "O", "O", "O", "O", "O", "O", "O", "O", "O", "O", "O", "O", "Ru", "Ru", "Ru", "Ru", "Ru", "Ru", "O", "O", "O", "O", "O", "O", "O", "O", "O", "O", "O", "O", "Ru", "Ru", "Ru", "Ru", "Ru", "Ru", "O", "O", "O", "O", "O", "O", "O", "O", "O", "O", "O", "O", "Ru", "Ru", "Ru", "Ru", "Ru", "Ru", "O", "O", "O", "O", "O", "O", "O", "O", "O", "O", "O", "O", "Ru", "Ru", "Ru", "Ru", "Ru", "Ru"], "cartesian_positions_angstrom": [[-5.088, 7.576, -15.006], [-2.378, 6.188, -15.037], [-0.364, 10.259, -15.0], [0.312, 4.803, -15.009], [2.291, 8.878, -14.98], [-3.104, 11.478, -14.896], [-0.054, 7.513, -14.509], [-4.742, 4.93, -14.368], [-1.935, 3.508, -14.385], [0.619, 2.078, -14.354], [-2.724, 8.887, -14.36], [2.561, 6.252, -14.317], [-2.917, 5.036, -13.655], [-0.928, 9.025, -13.63], [1.625, 7.788, -13.543], [-0.123, 3.673, -13.55], [-5.663, 6.492, -13.539], [-3.683, 10.37, -13.468], [-1.082, 5.247, -12.758], [-3.821, 6.624, -12.727], [0.794, 9.477, -12.673], [-1.906, 10.447, -12.572], [1.609, 4.084, -12.51], [3.334, 7.856, -12.402], [-1.407, 7.995, -11.975], [-3.594, 4.089, -11.876], [1.137, 6.713, -11.752], [-0.649, 6.46, -11.53], [-5.83, 5.776, -11.451], [-4.007, 9.567, -11.386], [-3.661, 2.361, -11.196], [-0.324, 2.807, -11.184], [-4.026, 5.712, -11.174], [2.862, 6.902, -10.932], [1.377, 3.306, -10.878], [-2.12, 9.834, -10.795], [-1.59, 2.255, -9.974], [-6.581, 3.384, -9.929], [-2.113, 6.096, -9.607], [-6.009, 5.904, -8.751], [2.254, 8.111, -8.756], [-2.063, 8.307, -8.69], [-6.043, 7.699, -8.447], [-6.097, 4.143, -8.386], [-1.923, 4.04, -8.372], [0.059, 8.064, -7.352], [-3.951, 8.064, -7.136], [-3.989, 3.937, -7.098], [3.962, 7.999, -7.019], [0.04, 4.045, -6.986], [0.023, 9.966, -5.715], [-4.008, 6.0, -5.716], [-4.036, 10.007, -5.655], [-0.013, 1.999, -5.636], [0.024, 6.121, -5.72], [2.007, 6.02, -4.257], [-2.007, 2.007, -4.257], [-2.007, 6.02, -4.257], [-2.007, 10.033, -4.257], [-6.02, 6.02, -4.257], [2.007, 8.027, -2.838], [-2.007, 4.013, -2.838], [-2.007, 8.027, -2.838], [-6.02, 4.013, -2.838], [-6.02, 8.027, -2.838], [-4.013, 8.027, -1.419], [0.0, 0.0, -1.419], [0.0, 4.013, -1.419], [0.0, 8.027, -1.419], [-4.013, 4.013, -1.419], [-4.013, 10.033, 0.0], [0.0, 2.007, 0.0], [0.0, 6.02, 0.0], [0.0, 10.033, 0.0], [-4.013, 6.02, 0.0], [-2.007, 6.02, 1.419], [-2.007, 10.033, 1.419], [-6.02, 6.02, 1.419], [2.007, 6.02, 1.419], [-2.007, 2.007, 1.419], [-2.007, 8.027, 2.838], [-6.02, 4.013, 2.838], [-6.02, 8.027, 2.838], [2.007, 8.027, 2.838], [-2.007, 4.013, 2.838], [0.0, 4.013, 4.257], [0.0, 8.027, 4.257], [-4.013, 4.013, 4.257], [-4.013, 8.027, 4.257], [0.0, 0.0, 4.257], [0.055, 6.032, 5.666], [-0.001, 10.026, 5.711], [-3.964, 6.01, 5.738], [-4.039, 10.044, 5.662], [-0.105, 1.995, 5.654], [-6.126, 5.956, 6.996], [-2.052, 10.085, 7.048], [2.017, 6.016, 7.138], [-1.844, 6.046, 7.182], [-2.043, 1.983, 7.228], [1.912, 3.923, 8.401], [-2.112, 8.175, 8.54], [-6.055, 4.015, 8.517], [2.18, 7.953, 8.652], [-1.863, 4.022, 8.667], [-3.993, 4.824, 9.562], [-4.135, 7.323, 9.633], [-0.93, 8.935, 9.687], [0.182, 3.615, 10.095], [-3.888, 11.792, 10.168], [0.444, 8.096, 10.403], [-4.058, 10.066, 10.664], [-4.627, 7.557, 11.341], [-0.423, 6.867, 11.378], [0.681, 1.663, 11.77], [0.181, 5.273, 11.913], [-4.234, 4.576, 11.947], [-4.49, 9.146, 12.162], [-2.631, 1.577, 12.222], [1.786, 5.756, 12.567], [-5.94, 4.581, 12.563], [-0.923, 1.952, 12.667], [-3.357, 3.158, 12.709], [1.352, 2.871, 13.157], [-3.674, 5.673, 13.269], [-0.825, 4.74, 13.296], [-4.277, 11.391, 13.426], [-1.824, 9.651, 13.457], [0.984, 8.514, 13.545], [-3.536, 9.818, 14.258], [-0.234, 3.083, 14.335], [2.073, 6.984, 14.338], [-5.501, 5.649, 14.319], [-2.62, 4.336, 14.358], [-0.822, 8.412, 14.466], [0.211, 6.865, 15.163], [-7.282, 5.557, 15.168], [-2.609, 8.212, 15.166], [-4.432, 4.207, 15.184], [-5.191, 9.462, 15.231], [-1.867, 2.828, 15.338], [-4.911, 6.797, 15.712], [0.498, 4.192, 15.735], [-2.125, 5.575, 15.731], [-0.194, 9.524, 15.806], [2.51, 8.133, 15.803], [-2.816, 10.959, 15.804], [-2.446, 1.596, 16.695], [-0.398, 5.693, 16.609], [-5.09, 3.036, 16.639], [-3.153, 7.001, 16.605], [-7.797, 4.36, 16.657], [-5.784, 8.29, 16.647], [1.335, 5.794, 17.529], [-0.717, 1.796, 17.582], [-1.388, 7.165, 17.472], [-3.352, 3.109, 17.554], [-4.048, 8.466, 17.544], [-6.033, 4.515, 17.514], [0.957, 8.445, 18.086], [-1.007, 4.511, 18.035], [-1.69, 9.86, 18.037], [-3.699, 5.789, 18.056], [-4.356, 11.17, 18.086], [-6.403, 7.138, 18.085], [1.917, 6.989, 18.957], [-0.127, 3.018, 18.968], [-0.804, 8.344, 18.928], [-2.736, 4.321, 18.944], [-3.418, 9.676, 18.934], [-5.441, 5.674, 18.956], [0.153, 6.878, 19.814], [-1.857, 2.828, 19.864], [-2.525, 8.177, 19.83], [-4.489, 4.197, 19.816], [-5.157, 9.54, 19.828], [-7.195, 5.545, 19.829], [2.501, 8.179, 20.388], [0.498, 4.22, 20.363], [-0.197, 9.527, 20.356], [-2.163, 5.516, 20.361], [-2.818, 10.874, 20.333], [-4.845, 6.864, 20.367], [-2.472, 1.633, 21.257], [-0.43, 5.691, 21.256], [-5.102, 3.01, 21.235], [-3.097, 6.994, 21.247], [-7.769, 4.309, 21.235], [-5.775, 8.361, 21.232], [1.323, 5.837, 22.112], [-0.711, 1.746, 22.1], [-1.371, 7.16, 22.147], [-3.37, 3.148, 22.124], [-4.034, 8.464, 22.114], [-6.018, 4.511, 22.098], [0.953, 8.5, 22.71], [-1.024, 4.462, 22.663], [-1.697, 9.853, 22.66], [-3.691, 5.842, 22.691], [-4.33, 11.126, 22.666], [-6.373, 7.169, 22.628], [1.939, 7.012, 23.552], [-0.098, 2.939, 23.494], [-0.812, 8.363, 23.584], [-2.771, 4.336, 23.549], [-3.429, 9.61, 23.563], [-5.449, 5.704, 23.553]]}, "structure_relaxed_in_r2scan": {"lattice_angstrom": [[4.013, 8.027, 0.0], [-8.027, 4.013, 0.0], [0.551, -3.374, 39.33]], "species": ["O", "O", "O", "O", "O", "O", "O", "O", "O", "O", "O", "O", "Ru", "Ru", "Ru", "Ru", "Ru", "Ru", "O", "O", "O", "O", "O", "O", "O", "O", "O", "Ge", "O", "O", "Ge", "O", "Ge", "Ge", "Ge", "Ge", "Ge", "O", "Ge", "O", "Ge", "Ge", "Ge", "Ge", "Ge", "Ge", "Ge", "Ge", "Ge", "Ge", "Ge", "Ge", "Ge", "Ge", "Ge", "Ge", "Ge", "Ge", "Ge", "Ge", "Ge", "Ge", "Ge", "Ge", "Ge", "Ge", "Ge", "Ge", "Ge", "Ge", "Ge", "Ge", "Ge", "Ge", "Ge", "Ge", "Ge", "Ge", "Ge", "Ge", "Ge", "Ge", "Ge", "Ge", "Ge", "Ge", "Ge", "Ge", "Ge", "Ge", "Ge", "Ge", "Ge", "Ge", "Ge", "Ge", "Ge", "Ge", "Ge", "Ge", "Ge", "Ge", "Ge", "Ge", "Ge", "Ge", "Ge", "O", "Ge", "Ge", "Ge", "O", "O", "O", "Ge", "Ge", "Ge", "Ge", "Ge", "O", "O", "O", "O", "O", "O", "O", "O", "O", "O", "Ru", "Ru", "Ru", "Ru", "Ru", "Ru", "O", "O", "O", "O", "O", "O", "O", "O", "O", "O", "O", "O", "Ru", "Ru", "Ru", "Ru", "Ru", "Ru", "O", "O", "O", "O", "O", "O", "O", "O", "O", "O", "O", "O", "Ru", "Ru", "Ru", "Ru", "Ru", "Ru", "O", "O", "O", "O", "O", "O", "O", "O", "O", "O", "O", "O", "Ru", "Ru", "Ru", "Ru", "Ru", "Ru", "O", "O", "O", "O", "O", "O", "O", "O", "O", "O", "O", "O", "Ru", "Ru", "Ru", "Ru", "Ru", "Ru"], "cartesian_positions_angstrom": [[-5.105, 7.623, -14.984], [-2.415, 6.206, -15.033], [-0.385, 10.282, -14.966], [0.294, 4.866, -15.021], [2.246, 8.906, -14.961], [-3.112, 11.533, -14.913], [-0.111, 7.502, -14.512], [-4.769, 4.958, -14.369], [-1.954, 3.54, -14.394], [0.568, 2.079, -14.375], [-2.744, 8.915, -14.376], [2.516, 6.29, -14.342], [-2.941, 5.074, -13.662], [-0.937, 9.036, -13.614], [1.561, 7.831, -13.535], [-0.103, 3.693, -13.56], [-5.726, 6.544, -13.529], [-3.713, 10.412, -13.531], [-1.104, 5.24, -12.748], [-3.891, 6.635, -12.714], [0.767, 9.519, -12.643], [-1.944, 10.432, -12.558], [1.579, 4.113, -12.451], [3.258, 7.886, -12.416], [-1.433, 7.996, -11.958], [-3.619, 4.117, -11.85], [1.084, 6.715, -11.7], [-0.7, 6.461, -11.529], [-5.87, 5.799, -11.372], [-4.055, 9.613, -11.282], [-3.707, 2.393, -11.17], [-0.361, 2.818, -11.075], [-4.068, 5.728, -11.162], [2.797, 6.938, -10.946], [1.337, 3.314, -10.828], [-2.184, 9.891, -10.777], [-1.663, 2.273, -9.919], [-6.579, 3.442, -9.89], [-2.153, 6.1, -9.604], [-5.828, 5.87, -8.646], [2.244, 8.106, -8.738], [-2.067, 8.321, -8.672], [-6.045, 7.636, -8.409], [-6.09, 4.127, -8.33], [-1.951, 4.059, -8.337], [0.048, 8.059, -7.335], [-3.952, 8.073, -7.126], [-3.992, 3.918, -7.052], [3.954, 8.002, -7.0], [0.023, 4.042, -6.977], [0.027, 9.945, -5.694], [-4.019, 6.009, -5.71], [-4.039, 10.009, -5.64], [-0.013, 2.001, -5.629], [0.029, 6.114, -5.713], [2.007, 6.02, -4.257], [-2.007, 2.007, -4.257], [-2.007, 6.02, -4.257], [-2.007, 10.033, -4.257], [-6.02, 6.02, -4.257], [2.007, 8.027, -2.838], [-2.007, 4.013, -2.838], [-2.007, 8.027, -2.838], [-6.02, 4.013, -2.838], [-6.02, 8.027, -2.838], [-4.013, 8.027, -1.419], [0.0, 0.0, -1.419], [0.0, 4.013, -1.419], [0.0, 8.027, -1.419], [-4.013, 4.013, -1.419], [-4.013, 10.033, 0.0], [0.0, 2.007, 0.0], [0.0, 6.02, 0.0], [0.0, 10.033, 0.0], [-4.013, 6.02, 0.0], [-2.007, 6.02, 1.419], [-2.007, 10.033, 1.419], [-6.02, 6.02, 1.419], [2.007, 6.02, 1.419], [-2.007, 2.007, 1.419], [-2.007, 8.027, 2.838], [-6.02, 4.013, 2.838], [-6.02, 8.027, 2.838], [2.007, 8.027, 2.838], [-2.007, 4.013, 2.838], [0.0, 4.013, 4.257], [0.0, 8.027, 4.257], [-4.013, 4.013, 4.257], [-4.013, 8.027, 4.257], [0.0, 0.0, 4.257], [0.05, 6.032, 5.653], [0.004, 10.024, 5.699], [-3.966, 6.013, 5.73], [-4.029, 10.048, 5.642], [-0.096, 1.992, 5.65], [-6.117, 5.96, 6.981], [-2.046, 10.088, 7.034], [2.033, 6.016, 7.098], [-1.844, 6.05, 7.165], [-2.038, 1.988, 7.209], [1.94, 3.935, 8.359], [-2.123, 8.174, 8.52], [-6.048, 4.021, 8.499], [2.192, 7.954, 8.616], [-1.825, 4.016, 8.627], [-3.966, 4.792, 9.543], [-4.126, 7.302, 9.599], [-0.925, 8.96, 9.621], [0.216, 3.607, 10.054], [-3.878, 11.77, 10.161], [0.444, 8.129, 10.352], [-4.069, 10.047, 10.602], [-4.632, 7.541, 11.292], [-0.433, 6.871, 11.27], [0.654, 1.649, 11.774], [0.193, 5.293, 11.84], [-4.261, 4.564, 11.918], [-4.499, 9.13, 12.123], [-2.658, 1.572, 12.195], [1.782, 5.757, 12.512], [-5.96, 4.584, 12.522], [-0.959, 1.972, 12.612], [-3.367, 3.157, 12.657], [1.313, 2.872, 13.13], [-3.677, 5.666, 13.224], [-0.839, 4.773, 13.22], [-4.279, 11.45, 13.359], [-1.809, 9.705, 13.47], [0.986, 8.512, 13.517], [-3.569, 9.852, 14.219], [-0.277, 3.124, 14.278], [2.104, 6.992, 14.322], [-5.507, 5.666, 14.311], [-2.605, 4.355, 14.3], [-0.816, 8.438, 14.44], [0.202, 6.881, 15.108], [-7.29, 5.593, 15.138], [-2.624, 8.245, 15.121], [-4.43, 4.21, 15.15], [-5.216, 9.453, 15.195], [-1.912, 2.809, 15.269], [-4.912, 6.823, 15.676], [0.471, 4.212, 15.69], [-2.14, 5.593, 15.68], [-0.228, 9.549, 15.79], [2.505, 8.173, 15.771], [-2.834, 10.978, 15.739], [-2.471, 1.626, 16.665], [-0.421, 5.706, 16.563], [-5.112, 3.062, 16.599], [-3.144, 7.026, 16.549], [-7.79, 4.408, 16.6], [-5.822, 8.297, 16.613], [1.317, 5.831, 17.472], [-0.723, 1.832, 17.533], [-1.376, 7.205, 17.426], [-3.375, 3.157, 17.526], [-4.064, 8.501, 17.482], [-6.027, 4.564, 17.47], [0.957, 8.489, 18.032], [-1.037, 4.536, 18.006], [-1.717, 9.889, 17.996], [-3.699, 5.85, 17.998], [-4.352, 11.221, 18.006], [-6.408, 7.172, 18.03], [1.907, 7.017, 18.891], [-0.12, 3.039, 18.922], [-0.799, 8.368, 18.883], [-2.778, 4.376, 18.907], [-3.458, 9.709, 18.869], [-5.446, 5.709, 18.923], [0.144, 6.887, 19.763], [-1.87, 2.877, 19.795], [-2.539, 8.22, 19.769], [-4.525, 4.209, 19.794], [-5.192, 9.549, 19.782], [-7.206, 5.553, 19.789], [2.487, 8.205, 20.31], [0.48, 4.229, 20.311], [-0.211, 9.55, 20.308], [-2.183, 5.558, 20.307], [-2.855, 10.874, 20.289], [-4.855, 6.9, 20.316], [-2.472, 1.668, 21.181], [-0.432, 5.731, 21.2], [-5.136, 3.015, 21.198], [-3.102, 7.052, 21.193], [-7.792, 4.336, 21.179], [-5.795, 8.395, 21.191], [1.31, 5.887, 22.086], [-0.716, 1.8, 22.04], [-1.352, 7.206, 22.102], [-3.396, 3.178, 22.078], [-4.055, 8.52, 22.074], [-6.031, 4.531, 22.072], [0.972, 8.549, 22.65], [-1.043, 4.505, 22.585], [-1.724, 9.858, 22.621], [-3.694, 5.89, 22.628], [-4.353, 11.172, 22.608], [-6.39, 7.186, 22.574], [1.927, 7.052, 23.521], [-0.134, 2.967, 23.42], [-0.783, 8.387, 23.538], [-2.783, 4.368, 23.49], [-3.475, 9.646, 23.503], [-5.451, 5.731, 23.5]]}}, {"contact_face": "(001)", "contact_strains_percent": [0.2, 0.2], "area_angstrom2": 80.5, "formula": "Ge85O72Ru29", "electron_barrier_eV": 0.56, "hole_barrier_eV": 0.09, "interface_energy_J_per_m2": -0.99, "rough_electron_barriers_at_the_semiconductors_upper_and_lower_faces_from_the_field_in_its_middle_eV": [0.93, 0.19], "k_mesh": [4, 4, 1], "largest_force_eV_per_angstrom": 0.066, "relaxation_settled": true, "thickest_mixed_layer_angstrom": 3.6, "contact_atoms": 101, "contact_atoms_over_3.6_angstrom_from_the_semiconductors": 41, "structure_from_the_learned_potential": {"lattice_angstrom": [[4.013, 8.027, 0.0], [-8.027, 4.013, 0.0], [1.426, -5.231, 36.871]], "species": ["Ru", "Ru", "Ru", "Ru", "O", "O", "O", "O", "O", "O", "O", "O", "Ge", "O", "O", "Ru", "O", "Ru", "O", "O", "O", "O", "Ru", "O", "Ge", "Ge", "Ge", "Ge", "O", "O", "O", "O", "O", "Ru", "O", "Ge", "Ge", "Ge", "O", "Ge", "Ge", "Ge", "Ge", "Ge", "Ge", "Ge", "Ge", "Ge", "Ge", "Ge", "Ge", "Ge", "Ge", "Ge", "Ge", "Ge", "Ge", "Ge", "Ge", "Ge", "Ge", "Ge", "Ge", "Ge", "Ge", "Ge", "Ge", "Ge", "Ge", "Ge", "Ge", "Ge", "Ge", "Ge", "Ge", "Ge", "Ge", "Ge", "Ge", "Ge", "Ge", "Ge", "Ge", "Ge", "Ge", "Ge", "Ge", "Ge", "Ge", "Ge", "Ge", "Ge", "Ge", "Ge", "Ge", "Ge", "Ge", "Ge", "Ge", "Ge", "Ge", "Ge", "Ge", "Ge", "Ge", "Ge", "Ge", "O", "Ge", "Ge", "Ge", "Ge", "O", "Ge", "O", "Ge", "O", "O", "O", "Ru", "O", "O", "O", "Ge", "Ge", "Ge", "O", "O", "Ru", "Ru", "O", "O", "O", "Ru", "Ru", "O", "O", "O", "O", "O", "O", "O", "O", "O", "O", "O", "Ru", "Ru", "Ru", "Ru", "O", "O", "O", "O", "Ru", "Ru", "Ru", "Ru", "O", "O", "O", "O", "Ru", "Ru", "Ru", "Ru", "O", "O", "O", "O", "O", "O", "O", "O", "O", "O", "O", "O", "Ru", "Ru", "Ru", "Ru", "O", "O", "O", "O"], "cartesian_positions_angstrom": [[-4.67, 9.632, -14.967], [-2.662, 3.716, -14.939], [-6.719, 5.594, -14.951], [-0.587, 7.676, -14.907], [-4.861, 6.264, -15.03], [1.524, 5.068, -14.939], [1.198, 8.309, -14.882], [-2.462, 7.04, -14.973], [-0.501, 0.996, -14.852], [-2.816, 10.274, -14.848], [-4.506, 3.092, -14.854], [-0.797, 4.295, -14.873], [-3.697, 6.671, -13.766], [1.165, 2.85, -13.474], [-2.376, 2.537, -13.36], [2.312, 8.68, -13.35], [-0.144, 6.52, -13.324], [0.42, 4.634, -13.386], [2.913, 6.729, -13.285], [-3.165, 5.045, -13.241], [-6.286, 4.614, -13.185], [-1.211, 8.709, -13.179], [-1.673, 10.713, -13.103], [-4.241, 8.274, -13.15], [-3.81, 9.922, -12.362], [-3.435, 3.498, -12.148], [-7.009, 5.864, -11.976], [-0.509, 7.633, -11.929], [-0.479, 0.893, -11.634], [1.036, 8.511, -11.65], [-0.085, 3.684, -11.714], [-1.271, 6.258, -11.049], [-4.152, 6.288, -10.662], [-1.641, 3.843, -10.628], [-4.244, 9.813, -10.65], [-1.758, 10.579, -10.679], [-1.823, 1.454, -10.404], [1.912, 5.836, -10.33], [-1.388, 8.85, -10.193], [-5.786, 6.122, -9.858], [-2.587, 6.003, -9.834], [-5.965, 4.009, -8.633], [2.047, 7.75, -8.66], [1.949, 4.136, -8.54], [-1.96, 8.007, -8.569], [-2.088, 3.884, -8.328], [4.02, 8.01, -7.222], [0.076, 8.0, -7.179], [-4.04, 8.141, -7.163], [0.004, 4.012, -7.051], [-4.098, 3.986, -7.017], [-0.009, 9.973, -5.674], [-4.014, 6.092, -5.705], [-4.004, 10.085, -5.687], [0.006, 1.97, -5.702], [-0.003, 6.041, -5.675], [2.007, 6.02, -4.257], [-2.007, 2.007, -4.257], [-2.007, 6.02, -4.257], [-2.007, 10.033, -4.257], [-6.02, 6.02, -4.257], [2.007, 8.027, -2.838], [-2.007, 4.013, -2.838], [-2.007, 8.027, -2.838], [-6.02, 4.013, -2.838], [-6.02, 8.027, -2.838], [-4.013, 8.027, -1.419], [0.0, 0.0, -1.419], [0.0, 4.013, -1.419], [0.0, 8.027, -1.419], [-4.013, 4.013, -1.419], [-4.013, 10.033, 0.0], [0.0, 2.007, 0.0], [0.0, 6.02, 0.0], [0.0, 10.033, 0.0], [-4.013, 6.02, 0.0], [-2.007, 6.02, 1.419], [-2.007, 10.033, 1.419], [-6.02, 6.02, 1.419], [2.007, 6.02, 1.419], [-2.007, 2.007, 1.419], [-2.007, 8.027, 2.838], [-6.02, 4.013, 2.838], [-6.02, 8.027, 2.838], [2.007, 8.027, 2.838], [-2.007, 4.013, 2.838], [0.0, 4.013, 4.257], [0.0, 8.027, 4.257], [-4.013, 4.013, 4.257], [-4.013, 8.027, 4.257], [0.0, 0.0, 4.257], [0.091, 6.021, 5.65], [0.038, 10.038, 5.696], [-4.073, 6.006, 5.679], [-3.957, 10.059, 5.712], [-0.136, 1.989, 5.694], [-1.956, 5.955, 6.963], [-6.175, 5.983, 7.066], [-1.92, 10.012, 7.131], [2.077, 6.164, 7.153], [-2.075, 1.988, 7.286], [1.938, 4.047, 8.367], [-1.908, 7.9, 8.416], [-5.925, 3.992, 8.578], [-1.968, 4.102, 8.598], [1.764, 8.062, 8.825], [-4.012, 7.358, 9.421], [-3.165, 11.447, 9.691], [0.064, 4.794, 9.833], [-3.969, 4.869, 9.84], [-0.251, 7.366, 10.198], [3.459, 8.002, 10.655], [0.135, 1.579, 11.323], [-4.126, 8.586, 11.451], [-4.035, 4.28, 11.549], [1.014, 4.136, 12.008], [-5.37, 7.415, 12.264], [-1.396, 5.18, 12.462], [0.661, 9.13, 12.575], [3.061, 6.528, 12.556], [-2.823, 7.93, 12.573], [1.148, 5.818, 12.638], [-3.202, 11.072, 12.756], [-0.972, 8.37, 12.75], [-2.956, 4.588, 12.887], [-0.229, 1.728, 13.068], [0.328, 3.467, 13.59], [-2.875, 3.282, 14.102], [-0.219, 5.456, 14.142], [-2.247, 1.366, 14.155], [-3.7, 5.616, 14.131], [-1.489, 9.58, 14.169], [-6.864, 5.224, 14.15], [-4.202, 7.533, 14.186], [-6.212, 3.358, 14.228], [-0.757, 7.285, 14.202], [-4.787, 9.309, 14.214], [2.37, 7.617, 14.205], [-1.379, 5.039, 15.68], [-5.395, 7.079, 15.686], [0.935, 5.771, 15.711], [-3.376, 11.054, 15.732], [-1.059, 1.838, 15.706], [-3.066, 7.804, 15.727], [-5.038, 3.814, 15.764], [0.567, 9.083, 15.801], [2.767, 6.439, 15.706], [0.819, 2.42, 15.735], [-1.214, 8.441, 15.763], [-3.227, 4.452, 15.762], [-0.857, 7.257, 17.301], [-4.854, 9.292, 17.275], [-2.822, 3.298, 17.29], [-6.838, 5.309, 17.269], [-0.217, 5.417, 17.288], [-4.242, 7.449, 17.286], [-2.233, 1.442, 17.263], [-6.242, 3.44, 17.288], [-1.648, 9.607, 17.302], [2.386, 7.608, 17.273], [-3.613, 5.612, 17.291], [0.419, 3.589, 17.282], [-1.246, 8.437, 18.839], [2.782, 6.446, 18.827], [-3.228, 4.451, 18.84], [0.8, 2.448, 18.847], [-3.089, 7.828, 18.85], [0.938, 5.813, 18.86], [-5.086, 3.822, 18.844], [-1.039, 1.822, 18.795], [0.603, 9.064, 18.798], [-3.403, 11.088, 18.838], [-1.371, 5.036, 18.862], [-5.391, 7.08, 18.857], [-0.88, 7.246, 20.388], [-4.846, 9.326, 20.429], [-2.833, 3.266, 20.357], [-6.825, 5.304, 20.413], [-0.217, 5.43, 20.451], [-4.241, 7.464, 20.425], [-2.224, 1.431, 20.285], [-6.249, 3.431, 20.402], [-1.656, 9.585, 20.397], [2.404, 7.632, 20.353], [-3.616, 5.601, 20.414], [0.412, 3.594, 20.43]]}, "structure_relaxed_in_r2scan": {"lattice_angstrom": [[4.013, 8.027, 0.0], [-8.027, 4.013, 0.0], [1.49, -5.217, 36.826]], "species": ["Ru", "Ru", "Ru", "Ru", "O", "O", "O", "O", "O", "O", "O", "O", "Ge", "O", "O", "Ru", "O", "Ru", "O", "O", "O", "O", "Ru", "O", "Ge", "Ge", "Ge", "Ge", "O", "O", "O", "O", "O", "Ru", "O", "Ge", "Ge", "Ge", "O", "Ge", "Ge", "Ge", "Ge", "Ge", "Ge", "Ge", "Ge", "Ge", "Ge", "Ge", "Ge", "Ge", "Ge", "Ge", "Ge", "Ge", "Ge", "Ge", "Ge", "Ge", "Ge", "Ge", "Ge", "Ge", "Ge", "Ge", "Ge", "Ge", "Ge", "Ge", "Ge", "Ge", "Ge", "Ge", "Ge", "Ge", "Ge", "Ge", "Ge", "Ge", "Ge", "Ge", "Ge", "Ge", "Ge", "Ge", "Ge", "Ge", "Ge", "Ge", "Ge", "Ge", "Ge", "Ge", "Ge", "Ge", "Ge", "Ge", "Ge", "Ge", "Ge", "Ge", "Ge", "Ge", "Ge", "Ge", "Ge", "O", "Ge", "Ge", "Ge", "Ge", "O", "Ge", "O", "Ge", "O", "O", "O", "Ru", "O", "O", "O", "Ge", "Ge", "Ge", "O", "O", "Ru", "Ru", "O", "O", "O", "Ru", "Ru", "O", "O", "O", "O", "O", "O", "O", "O", "O", "O", "O", "Ru", "Ru", "Ru", "Ru", "O", "O", "O", "O", "Ru", "Ru", "Ru", "Ru", "O", "O", "O", "O", "Ru", "Ru", "Ru", "Ru", "O", "O", "O", "O", "O", "O", "O", "O", "O", "O", "O", "O", "Ru", "Ru", "Ru", "Ru", "O", "O", "O", "O"], "cartesian_positions_angstrom": [[-4.752, 9.62, -14.944], [-2.745, 3.708, -14.889], [-6.806, 5.601, -14.921], [-0.643, 7.669, -14.871], [-4.938, 6.267, -14.976], [1.448, 5.058, -14.924], [1.125, 8.312, -14.844], [-2.521, 7.026, -14.921], [-0.58, 1.011, -14.825], [-2.901, 10.262, -14.808], [-4.573, 3.073, -14.811], [-0.891, 4.281, -14.839], [-3.756, 6.644, -13.707], [1.006, 2.838, -13.495], [-2.43, 2.56, -13.282], [2.244, 8.7, -13.311], [-0.177, 6.525, -13.291], [0.346, 4.629, -13.373], [2.829, 6.743, -13.256], [-3.215, 5.016, -13.182], [-6.375, 4.631, -13.181], [-1.256, 8.709, -13.154], [-1.732, 10.727, -13.073], [-4.332, 8.27, -13.116], [-3.869, 9.923, -12.422], [-3.541, 3.482, -12.068], [-7.079, 5.893, -11.951], [-0.54, 7.649, -11.919], [-0.556, 0.921, -11.582], [0.985, 8.522, -11.577], [-0.005, 3.642, -11.583], [-1.253, 6.328, -10.972], [-4.144, 6.407, -10.651], [-1.64, 3.858, -10.652], [-4.083, 9.916, -10.618], [-2.104, 10.498, -10.579], [-1.896, 1.481, -10.382], [1.987, 5.901, -10.224], [-1.49, 8.868, -10.067], [-5.779, 6.132, -9.885], [-2.616, 6.003, -9.813], [-5.977, 4.028, -8.619], [2.055, 7.82, -8.588], [1.985, 4.121, -8.524], [-1.977, 7.966, -8.486], [-2.044, 3.864, -8.361], [4.035, 8.049, -7.169], [0.074, 8.004, -7.136], [-4.048, 8.128, -7.112], [0.031, 4.023, -7.059], [-4.074, 3.943, -7.05], [-0.008, 9.98, -5.652], [-3.997, 6.055, -5.709], [-4.007, 10.094, -5.673], [0.008, 1.994, -5.684], [-0.001, 6.034, -5.662], [2.007, 6.02, -4.257], [-2.007, 2.007, -4.257], [-2.007, 6.02, -4.257], [-2.007, 10.033, -4.257], [-6.02, 6.02, -4.257], [2.007, 8.027, -2.838], [-2.007, 4.013, -2.838], [-2.007, 8.027, -2.838], [-6.02, 4.013, -2.838], [-6.02, 8.027, -2.838], [-4.013, 8.027, -1.419], [0.0, 0.0, -1.419], [0.0, 4.013, -1.419], [0.0, 8.027, -1.419], [-4.013, 4.013, -1.419], [-4.013, 10.033, 0.0], [0.0, 2.007, 0.0], [0.0, 6.02, 0.0], [0.0, 10.033, 0.0], [-4.013, 6.02, 0.0], [-2.007, 6.02, 1.419], [-2.007, 10.033, 1.419], [-6.02, 6.02, 1.419], [2.007, 6.02, 1.419], [-2.007, 2.007, 1.419], [-2.007, 8.027, 2.838], [-6.02, 4.013, 2.838], [-6.02, 8.027, 2.838], [2.007, 8.027, 2.838], [-2.007, 4.013, 2.838], [0.0, 4.013, 4.257], [0.0, 8.027, 4.257], [-4.013, 4.013, 4.257], [-4.013, 8.027, 4.257], [0.0, 0.0, 4.257], [0.097, 6.021, 5.646], [0.041, 10.04, 5.678], [-4.062, 6.002, 5.685], [-3.953, 10.061, 5.7], [-0.118, 1.989, 5.678], [-1.943, 5.957, 6.953], [-6.17, 5.978, 7.06], [-1.916, 10.013, 7.11], [2.086, 6.163, 7.132], [-2.067, 2.008, 7.252], [1.962, 4.053, 8.34], [-1.905, 7.905, 8.384], [-5.907, 3.981, 8.566], [-1.945, 4.104, 8.595], [1.775, 8.072, 8.78], [-3.998, 7.372, 9.417], [-3.121, 11.426, 9.703], [0.099, 4.802, 9.793], [-3.959, 4.868, 9.806], [-0.252, 7.377, 10.156], [3.481, 8.004, 10.61], [0.177, 1.584, 11.292], [-4.143, 8.621, 11.416], [-4.054, 4.307, 11.521], [1.03, 4.116, 11.976], [-5.348, 7.433, 12.274], [-1.406, 5.171, 12.462], [0.628, 9.127, 12.564], [3.011, 6.555, 12.528], [-2.837, 7.981, 12.557], [1.15, 5.794, 12.653], [-3.218, 11.009, 12.72], [-0.989, 8.354, 12.715], [-2.979, 4.603, 12.863], [-0.244, 1.729, 13.016], [0.333, 3.455, 13.567], [-2.91, 3.301, 14.098], [-0.217, 5.45, 14.129], [-2.258, 1.392, 14.146], [-3.702, 5.654, 14.122], [-1.516, 9.581, 14.156], [-6.905, 5.181, 14.124], [-4.195, 7.569, 14.18], [-6.255, 3.32, 14.211], [-0.791, 7.265, 14.186], [-4.767, 9.336, 14.219], [2.38, 7.648, 14.21], [-1.401, 5.031, 15.664], [-5.406, 7.086, 15.668], [0.93, 5.777, 15.687], [-3.393, 11.056, 15.735], [-1.079, 1.858, 15.689], [-3.071, 7.829, 15.729], [-5.066, 3.829, 15.74], [0.556, 9.085, 15.798], [2.75, 6.454, 15.712], [0.82, 2.41, 15.698], [-1.199, 8.438, 15.728], [-3.249, 4.475, 15.736], [-0.863, 7.248, 17.28], [-4.87, 9.295, 17.273], [-2.846, 3.307, 17.27], [-6.839, 5.298, 17.252], [-0.234, 5.407, 17.27], [-4.253, 7.465, 17.276], [-2.244, 1.459, 17.252], [-6.25, 3.436, 17.279], [-1.644, 9.612, 17.279], [2.358, 7.622, 17.27], [-3.628, 5.629, 17.278], [0.412, 3.588, 17.251], [-1.241, 8.431, 18.822], [2.76, 6.455, 18.829], [-3.247, 4.461, 18.825], [0.786, 2.439, 18.828], [-3.086, 7.845, 18.836], [0.925, 5.816, 18.854], [-5.092, 3.825, 18.828], [-1.052, 1.83, 18.784], [0.591, 9.071, 18.794], [-3.434, 11.098, 18.823], [-1.388, 5.025, 18.848], [-5.41, 7.086, 18.837], [-0.877, 7.242, 20.379], [-4.863, 9.325, 20.416], [-2.844, 3.267, 20.35], [-6.831, 5.302, 20.394], [-0.225, 5.43, 20.438], [-4.253, 7.477, 20.41], [-2.234, 1.442, 20.292], [-6.262, 3.436, 20.38], [-1.661, 9.596, 20.362], [2.378, 7.642, 20.359], [-3.629, 5.622, 20.393], [0.396, 3.593, 20.41]]}}, {"contact_face": "(110)", "contact_strains_percent": [2.1, 0.2], "area_angstrom2": 80.5, "formula": "Ge89O76Ru32", "electron_barrier_eV": 0.06, "hole_barrier_eV": 0.6, "interface_energy_J_per_m2": -0.95, "rough_electron_barriers_at_the_semiconductors_upper_and_lower_faces_from_the_field_in_its_middle_eV": [0.18, -0.07], "k_mesh": [4, 4, 1], "largest_force_eV_per_angstrom": 0.04, "relaxation_settled": true, "thickest_mixed_layer_angstrom": 2.1, "contact_atoms": 108, "contact_atoms_over_3.6_angstrom_from_the_semiconductors": 59, "structure_from_the_learned_potential": {"lattice_angstrom": [[4.013, 8.027, 0.0], [-8.027, 4.013, 0.0], [-0.787, 4.165, 39.127]], "species": ["O", "O", "O", "O", "Ru", "Ru", "O", "O", "Ru", "Ru", "O", "Ru", "Ru", "Ru", "O", "Ru", "O", "O", "O", "O", "O", "O", "O", "O", "O", "O", "O", "Ge", "Ge", "Ge", "Ge", "O", "O", "Ge", "Ge", "Ge", "O", "Ge", "Ge", "Ge", "Ge", "Ge", "Ge", "Ge", "Ge", "Ge", "Ge", "Ge", "Ge", "Ge", "Ge", "Ge", "Ge", "Ge", "Ge", "Ge", "Ge", "Ge", "Ge", "Ge", "Ge", "Ge", "Ge", "Ge", "Ge", "Ge", "Ge", "Ge", "Ge", "Ge", "Ge", "Ge", "Ge", "Ge", "Ge", "Ge", "Ge", "Ge", "Ge", "Ge", "Ge", "Ge", "Ge", "Ge", "Ge", "Ge", "Ge", "Ge", "Ge", "Ge", "Ge", "Ge", "Ge", "Ge", "Ge", "Ge", "Ge", "Ge", "Ge", "Ge", "Ge", "Ge", "Ge", "Ge", "Ge", "Ge", "Ge", "Ge", "Ge", "Ge", "Ge", "Ge", "O", "Ge", "Ge", "O", "Ge", "Ge", "Ge", "Ge", "Ge", "O", "O", "O", "O", "O", "O", "O", "O", "O", "O", "O", "O", "Ru", "O", "O", "Ru", "Ru", "Ru", "O", "Ru", "Ru", "O", "Ru", "Ru", "O", "O", "O", "O", "O", "O", "O", "O", "O", "O", "O", "O", "Ru", "Ru", "Ru", "Ru", "Ru", "Ru", "Ru", "Ru", "O", "O", "O", "O", "O", "O", "O", "O", "O", "O", "O", "O", "O", "O", "O", "O", "Ru", "Ru", "Ru", "Ru", "Ru", "Ru", "Ru", "Ru", "O", "O", "O", "O", "O", "O", "O", "O"], "cartesian_positions_angstrom": [[-1.843, 4.536, -15.366], [1.192, 5.589, -15.329], [-3.797, 10.618, -15.299], [-4.775, 3.569, -15.3], [-2.802, 7.676, -14.217], [-0.757, 1.532, -14.219], [-1.657, 9.262, -14.206], [-4.73, 8.262, -14.18], [-0.38, 5.049, -14.158], [0.221, 8.535, -14.195], [0.297, 3.215, -14.153], [2.688, 6.089, -14.14], [-2.261, 11.098, -14.129], [-5.864, 6.62, -14.116], [-2.632, 2.141, -14.146], [-3.216, 3.949, -14.082], [-0.964, 6.926, -14.146], [2.122, 7.923, -14.104], [-6.91, 4.924, -14.032], [-3.909, 5.903, -13.716], [-1.79, 4.519, -12.937], [-3.792, 10.616, -12.841], [0.993, 5.661, -12.779], [-4.496, 3.297, -12.575], [-3.033, 7.9, -12.156], [0.181, 8.383, -12.09], [-5.61, 6.654, -11.918], [-3.814, 6.228, -11.87], [-3.38, 9.578, -11.494], [0.222, 6.608, -11.481], [-3.899, 2.09, -11.388], [-0.205, 2.142, -10.978], [-4.889, 9.281, -10.678], [-6.586, 6.527, -10.395], [-1.902, 5.977, -10.208], [-1.776, 2.139, -10.066], [-5.796, 5.042, -9.844], [-1.713, 9.923, -9.813], [1.901, 6.175, -9.745], [-1.973, 4.085, -8.617], [-1.981, 7.873, -8.588], [2.1, 8.226, -8.512], [1.795, 4.114, -8.494], [-5.986, 3.894, -8.486], [-4.063, 7.987, -7.216], [0.032, 8.02, -7.131], [-3.96, 4.033, -7.134], [0.031, 0.026, -7.073], [-0.096, 4.024, -7.031], [0.005, 10.045, -5.704], [-4.017, 6.031, -5.704], [-4.016, 10.0, -5.722], [-0.002, 2.009, -5.647], [0.007, 6.045, -5.661], [2.007, 6.02, -4.257], [-2.007, 2.007, -4.257], [-2.007, 6.02, -4.257], [-2.007, 10.033, -4.257], [-6.02, 6.02, -4.257], [2.007, 8.027, -2.838], [-2.007, 4.013, -2.838], [-2.007, 8.027, -2.838], [-6.02, 4.013, -2.838], [-6.02, 8.027, -2.838], [-4.013, 8.027, -1.419], [0.0, 0.0, -1.419], [0.0, 4.013, -1.419], [0.0, 8.027, -1.419], [-4.013, 4.013, -1.419], [-4.013, 10.033, 0.0], [0.0, 2.007, 0.0], [0.0, 6.02, 0.0], [0.0, 10.033, 0.0], [-4.013, 6.02, 0.0], [-2.007, 6.02, 1.419], [-2.007, 10.033, 1.419], [-6.02, 6.02, 1.419], [2.007, 6.02, 1.419], [-2.007, 2.007, 1.419], [-2.007, 8.027, 2.838], [-6.02, 4.013, 2.838], [-6.02, 8.027, 2.838], [2.007, 8.027, 2.838], [-2.007, 4.013, 2.838], [0.0, 4.013, 4.257], [0.0, 8.027, 4.257], [-4.013, 4.013, 4.257], [-4.013, 8.027, 4.257], [0.0, 0.0, 4.257], [-0.032, 6.003, 5.677], [-0.028, 10.051, 5.677], [-4.012, 6.014, 5.715], [-4.011, 10.03, 5.693], [0.034, 2.012, 5.663], [-1.992, 2.065, 7.02], [1.971, 5.982, 7.074], [-6.028, 5.982, 7.151], [-2.0, 5.976, 7.167], [-2.011, 10.075, 7.157], [1.996, 8.074, 8.331], [-1.934, 8.031, 8.531], [1.935, 3.984, 8.556], [-2.03, 3.932, 8.62], [-5.99, 4.028, 8.684], [-4.002, 7.969, 9.842], [3.847, 7.874, 9.873], [0.15, 8.159, 9.89], [-0.051, 3.954, 10.089], [-3.963, 3.879, 10.183], [0.232, 6.11, 11.203], [-4.216, 9.905, 11.223], [-3.872, 6.055, 11.286], [-0.677, 0.9, 11.264], [-0.322, 9.9, 11.751], [0.214, 2.247, 11.963], [-0.768, 7.207, 12.247], [1.977, 5.529, 12.814], [-2.591, 10.246, 12.906], [-5.564, 6.045, 12.955], [-2.293, 6.841, 12.987], [-2.39, 3.485, 13.269], [-3.321, 1.815, 13.269], [-0.678, 2.706, 13.444], [-5.684, 7.835, 13.526], [-2.657, 8.525, 13.622], [-3.32, 11.434, 14.066], [-4.776, 4.907, 14.137], [1.564, 6.536, 14.215], [-1.7, 5.792, 14.298], [-2.487, 3.373, 15.209], [-1.406, 10.317, 15.505], [-1.647, 0.972, 15.492], [-6.714, 5.997, 15.551], [0.456, 9.623, 15.51], [0.53, 4.313, 15.566], [-0.662, 8.006, 15.566], [2.999, 7.151, 15.551], [-0.059, 6.165, 15.556], [-0.529, 2.631, 15.566], [-4.446, 9.332, 15.627], [-6.076, 4.138, 15.556], [-5.61, 7.716, 15.642], [-3.736, 7.069, 15.678], [-2.567, 8.667, 15.673], [-3.162, 5.266, 15.615], [1.469, 6.677, 16.724], [-3.546, 11.66, 16.753], [-1.592, 5.664, 16.751], [-4.612, 4.672, 16.78], [-2.564, 8.705, 17.553], [-5.594, 7.682, 17.542], [0.457, 9.695, 17.433], [-0.57, 2.663, 17.472], [-0.439, 7.338, 18.679], [-3.461, 6.333, 18.709], [2.567, 8.337, 18.68], [-6.477, 5.326, 18.71], [-1.046, 9.194, 18.698], [-4.079, 8.185, 18.736], [-2.068, 2.166, 18.677], [0.929, 3.168, 18.716], [-1.569, 5.681, 18.696], [-4.584, 4.676, 18.711], [1.448, 6.685, 18.685], [-3.573, 11.697, 18.7], [-5.691, 3.018, 18.714], [-4.695, 10.038, 18.716], [-2.692, 4.022, 18.696], [0.319, 5.025, 18.697], [-2.551, 8.687, 19.912], [-5.592, 7.676, 19.93], [0.457, 9.689, 19.899], [-0.578, 2.662, 19.916], [-1.559, 5.696, 20.635], [-4.576, 4.69, 20.642], [1.434, 6.698, 20.636], [-3.588, 11.708, 20.638], [0.56, 4.34, 21.855], [-2.456, 3.335, 21.842], [-4.471, 9.351, 21.835], [-1.453, 10.355, 21.833], [-0.05, 6.196, 21.855], [-3.077, 5.186, 21.838], [2.939, 7.191, 21.851], [-6.087, 4.18, 21.835], [-0.565, 2.686, 21.864], [0.44, 9.708, 21.854], [-5.584, 7.7, 21.872], [-2.579, 8.7, 21.836], [-0.68, 8.049, 21.864], [-3.696, 7.04, 21.853], [-1.687, 1.025, 21.874], [-6.707, 6.038, 21.872], [-1.556, 5.673, 23.038], [-4.573, 4.684, 23.031], [1.442, 6.682, 23.095], [-3.576, 11.686, 23.028]]}, "structure_relaxed_in_r2scan": {"lattice_angstrom": [[4.013, 8.027, 0.0], [-8.027, 4.013, 0.0], [-0.79, 4.164, 39.061]], "species": ["O", "O", "O", "O", "Ru", "Ru", "O", "O", "Ru", "Ru", "O", "Ru", "Ru", "Ru", "O", "Ru", "O", "O", "O", "O", "O", "O", "O", "O", "O", "O", "O", "Ge", "Ge", "Ge", "Ge", "O", "O", "Ge", "Ge", "Ge", "O", "Ge", "Ge", "Ge", "Ge", "Ge", "Ge", "Ge", "Ge", "Ge", "Ge", "Ge", "Ge", "Ge", "Ge", "Ge", "Ge", "Ge", "Ge", "Ge", "Ge", "Ge", "Ge", "Ge", "Ge", "Ge", "Ge", "Ge", "Ge", "Ge", "Ge", "Ge", "Ge", "Ge", "Ge", "Ge", "Ge", "Ge", "Ge", "Ge", "Ge", "Ge", "Ge", "Ge", "Ge", "Ge", "Ge", "Ge", "Ge", "Ge", "Ge", "Ge", "Ge", "Ge", "Ge", "Ge", "Ge", "Ge", "Ge", "Ge", "Ge", "Ge", "Ge", "Ge", "Ge", "Ge", "Ge", "Ge", "Ge", "Ge", "Ge", "Ge", "Ge", "Ge", "Ge", "Ge", "O", "Ge", "Ge", "O", "Ge", "Ge", "Ge", "Ge", "Ge", "O", "O", "O", "O", "O", "O", "O", "O", "O", "O", "O", "O", "Ru", "O", "O", "Ru", "Ru", "Ru", "O", "Ru", "Ru", "O", "Ru", "Ru", "O", "O", "O", "O", "O", "O", "O", "O", "O", "O", "O", "O", "Ru", "Ru", "Ru", "Ru", "Ru", "Ru", "Ru", "Ru", "O", "O", "O", "O", "O", "O", "O", "O", "O", "O", "O", "O", "O", "O", "O", "O", "Ru", "Ru", "Ru", "Ru", "Ru", "Ru", "Ru", "Ru", "O", "O", "O", "O", "O", "O", "O", "O"], "cartesian_positions_angstrom": [[-1.837, 4.549, -15.314], [1.193, 5.591, -15.295], [-3.796, 10.611, -15.262], [-4.775, 3.561, -15.254], [-2.804, 7.67, -14.207], [-0.753, 1.545, -14.211], [-1.671, 9.261, -14.186], [-4.734, 8.279, -14.158], [-0.373, 5.05, -14.11], [0.217, 8.55, -14.186], [0.304, 3.23, -14.133], [2.683, 6.096, -14.099], [-2.266, 11.092, -14.08], [-5.854, 6.628, -14.101], [-2.626, 2.155, -14.143], [-3.216, 3.942, -14.048], [-0.952, 6.922, -14.099], [2.121, 7.923, -14.099], [-6.898, 4.918, -13.993], [-3.914, 5.893, -13.663], [-1.798, 4.529, -12.866], [-3.812, 10.625, -12.779], [1.041, 5.653, -12.754], [-4.513, 3.244, -12.568], [-3.019, 7.901, -12.114], [0.194, 8.368, -12.061], [-5.617, 6.658, -11.871], [-3.818, 6.248, -11.848], [-3.382, 9.567, -11.465], [0.244, 6.6, -11.483], [-3.877, 2.071, -11.381], [-0.201, 2.129, -10.899], [-4.83, 9.262, -10.539], [-6.573, 6.509, -10.35], [-1.904, 5.966, -10.218], [-1.786, 2.147, -10.034], [-5.767, 5.038, -9.794], [-1.703, 9.928, -9.805], [1.878, 6.142, -9.727], [-1.991, 4.091, -8.59], [-1.987, 7.867, -8.587], [2.088, 8.205, -8.509], [1.781, 4.094, -8.467], [-5.984, 3.874, -8.458], [-4.06, 7.996, -7.212], [0.013, 8.015, -7.13], [-3.971, 4.026, -7.104], [0.021, 0.03, -7.065], [-0.118, 4.019, -7.01], [0.006, 10.028, -5.694], [-4.016, 6.039, -5.698], [-4.02, 9.999, -5.717], [-0.007, 2.006, -5.637], [0.008, 6.046, -5.656], [2.007, 6.02, -4.257], [-2.007, 2.007, -4.257], [-2.007, 6.02, -4.257], [-2.007, 10.033, -4.257], [-6.02, 6.02, -4.257], [2.007, 8.027, -2.838], [-2.007, 4.013, -2.838], [-2.007, 8.027, -2.838], [-6.02, 4.013, -2.838], [-6.02, 8.027, -2.838], [-4.013, 8.027, -1.419], [0.0, 0.0, -1.419], [0.0, 4.013, -1.419], [0.0, 8.027, -1.419], [-4.013, 4.013, -1.419], [-4.013, 10.033, 0.0], [0.0, 2.007, 0.0], [0.0, 6.02, 0.0], [0.0, 10.033, 0.0], [-4.013, 6.02, 0.0], [-2.007, 6.02, 1.419], [-2.007, 10.033, 1.419], [-6.02, 6.02, 1.419], [2.007, 6.02, 1.419], [-2.007, 2.007, 1.419], [-2.007, 8.027, 2.838], [-6.02, 4.013, 2.838], [-6.02, 8.027, 2.838], [2.007, 8.027, 2.838], [-2.007, 4.013, 2.838], [0.0, 4.013, 4.257], [0.0, 8.027, 4.257], [-4.013, 4.013, 4.257], [-4.013, 8.027, 4.257], [0.0, 0.0, 4.257], [-0.03, 6.003, 5.674], [-0.029, 10.052, 5.672], [-4.008, 6.014, 5.715], [-4.007, 10.033, 5.698], [0.037, 2.012, 5.658], [-1.99, 2.075, 7.002], [1.97, 5.987, 7.075], [-6.024, 5.992, 7.144], [-1.995, 5.982, 7.163], [-2.005, 10.08, 7.157], [2.006, 8.094, 8.317], [-1.923, 8.038, 8.522], [1.953, 3.996, 8.547], [-2.026, 3.932, 8.603], [-5.983, 4.039, 8.688], [-3.988, 7.984, 9.833], [3.841, 7.874, 9.869], [0.156, 8.188, 9.88], [-0.038, 3.962, 10.072], [-3.94, 3.873, 10.182], [0.251, 6.128, 11.179], [-4.239, 9.914, 11.233], [-3.848, 6.056, 11.266], [-0.691, 0.916, 11.232], [-0.314, 9.899, 11.75], [0.217, 2.246, 11.955], [-0.793, 7.221, 12.17], [1.939, 5.515, 12.806], [-2.569, 10.214, 12.88], [-5.565, 6.063, 12.909], [-2.283, 6.832, 12.963], [-2.378, 3.459, 13.245], [-3.313, 1.8, 13.249], [-0.671, 2.708, 13.432], [-5.671, 7.838, 13.499], [-2.676, 8.499, 13.596], [-3.306, 11.408, 14.015], [-4.803, 4.929, 14.098], [1.562, 6.536, 14.201], [-1.689, 5.792, 14.269], [-2.486, 3.374, 15.169], [-1.403, 10.313, 15.45], [-1.643, 0.953, 15.49], [-6.72, 5.992, 15.528], [0.461, 9.611, 15.511], [0.527, 4.316, 15.552], [-0.654, 7.992, 15.546], [3.009, 7.138, 15.532], [-0.053, 6.162, 15.533], [-0.532, 2.62, 15.578], [-4.451, 9.322, 15.615], [-6.084, 4.136, 15.517], [-5.606, 7.699, 15.635], [-3.728, 7.061, 15.665], [-2.566, 8.66, 15.66], [-3.167, 5.266, 15.594], [1.473, 6.67, 16.708], [-3.543, 11.654, 16.73], [-1.591, 5.668, 16.731], [-4.616, 4.675, 16.75], [-2.566, 8.706, 17.534], [-5.59, 7.673, 17.527], [0.448, 9.7, 17.413], [-0.569, 2.666, 17.46], [-0.441, 7.347, 18.649], [-3.463, 6.341, 18.676], [2.562, 8.346, 18.646], [-6.482, 5.334, 18.679], [-1.054, 9.201, 18.683], [-4.079, 8.188, 18.722], [-2.073, 2.172, 18.659], [0.929, 3.173, 18.705], [-1.568, 5.684, 18.663], [-4.587, 4.676, 18.675], [1.445, 6.687, 18.654], [-3.579, 11.7, 18.661], [-5.694, 3.014, 18.681], [-4.693, 10.034, 18.685], [-2.692, 4.019, 18.654], [0.321, 5.021, 18.663], [-2.553, 8.686, 19.91], [-5.592, 7.681, 19.927], [0.452, 9.694, 19.891], [-0.584, 2.666, 19.913], [-1.558, 5.694, 20.588], [-4.576, 4.691, 20.591], [1.433, 6.689, 20.592], [-3.591, 11.705, 20.591], [0.556, 4.34, 21.846], [-2.46, 3.337, 21.826], [-4.471, 9.354, 21.828], [-1.455, 10.36, 21.815], [-0.052, 6.191, 21.816], [-3.078, 5.182, 21.797], [2.939, 7.183, 21.818], [-6.088, 4.177, 21.794], [-0.567, 2.675, 21.853], [0.44, 9.701, 21.836], [-5.588, 7.694, 21.861], [-2.575, 8.698, 21.831], [-0.674, 8.044, 21.844], [-3.698, 7.035, 21.84], [-1.686, 1.011, 21.854], [-6.707, 6.028, 21.851], [-1.566, 5.682, 22.992], [-4.575, 4.692, 22.989], [1.44, 6.676, 23.062], [-3.576, 11.685, 22.989]]}}], "notes_on_the_results": {"notes": ["at electron barriers under 0.28 eV the Fermi level is inside r²SCAN's own conduction band, whose electrons may hold the barrier up", "at hole barriers under 0.02 eV the Fermi level is inside r²SCAN's own valence band, whose holes may hold the barrier up", "in all of its cells the two crystals have mixed, so the interface isn't abrupt: the barrier there is that of the mixed layer found, and not of the contact's own crystal and face, and the interface energy includes the heat of that reaction, as far as this thin cell and short search let it go", "the search could add or remove atoms at the chemical potentials given, as if from a reservoir, and the interface energy includes what that gained; had the two crystals been their only source, with pure elements left over, the same cells would give 0.14 J/m², or less if those elements reacted in turn"]}, "run_times": ["structure search with the learned potential PET-MAD, 3 runs (186 to 207 atoms): 584 to 1,191 s each on 16 vCPUs (AMD EPYC, Intel Xeon).", "r²SCAN relaxation in our DFT code, 3 runs (186 to 207 atoms): 266 to 1,201 s each on 16 vCPUs (AMD EPYC).", "r²SCAN single point in our DFT code (207 atoms): 1,020 s on 60 vCPUs (AMD EPYC).", "r²SCAN single point in our DFT code, 2 runs (186 to 197 atoms): 217 to 401 s each on 60 vCPUs (AMD EPYC)."]}